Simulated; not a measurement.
{"material": "amorphous Sb₂₄As₁₇Se₅₁Te₈", "nominal_atomic_percent": {"As": 17.0, "Sb": 24.0, "Se": 51.0, "Te": 8.0}, "how_its_cells_were_made": "A learned potential (a NEP) cooled 6 melts of about 100 atoms (starting temperature 1200 K) at 0.7 K/ps, under 0.3 GPa, and another, PET-MAD, annealed them. VASP, in r²SCAN+rVV10 without spin, then relaxed each glass's atoms and volume at 0 K. The melts were cooled under a load, which was chosen to bring six trial glasses near their measured densities. So fast a quench leaves more disorder than a real glass has, and the composition may really crystallise or unmix.", "cell": "Number 3 of 6. One cell's values scatter about the glass's.", "atoms_in_the_cell": {"As": 17, "Sb": 23, "Se": 50, "Te": 8}, "structure": {"method": "A learned potential's quench, last relaxed in r²SCAN+rVV10 by our DFT code.", "cubic_cell_side_angstrom": 14.407, "positions_angstrom": {"As": [[13.72, 12.16, 5.53], [6.8, 2.86, 1.37], [1.92, 10.86, 7.88], [9.95, 2.21, 5.62], [10.83, 7.19, 10.94], [12.65, 13.55, 12.1], [12.71, 6.27, 1.54], [10.18, 1.56, 1.9], [9.34, 13.11, 13.92], [8.14, 12.38, 8.44], [12.95, 11.94, 8.75], [10.33, 4.96, 11.91], [5.45, 9.78, 8.31], [1.31, 6.31, 5.77], [13.99, 0.13, 2.53], [10.57, 0.39, 4.08], [12.16, 13.02, 1.83]], "Sb": [[3.65, 4.55, 14.15], [4.33, 6.82, 10.4], [2.47, 12.9, 4.36], [5.57, 13.23, 0.11], [5.44, 9.19, 1.78], [0.85, 1.47, 13.74], [10.87, 2.6, 9.49], [6.93, 4.43, 8.43], [12.15, 4.71, 6.74], [1.99, 7.09, 2.04], [7.77, 9.32, 12.49], [2.33, 3.46, 10.22], [11.46, 8.53, 5.66], [5.64, 1.35, 11.44], [7.34, 10.08, 5.24], [1.0, 1.79, 6.61], [9.14, 7.74, 2.62], [8.72, 5.78, 13.82], [14.34, 8.62, 10.01], [4.13, 4.03, 3.7], [2.16, 11.24, 0.6], [4.49, 0.19, 7.81], [7.31, 1.73, 5.6]], "Se": [[9.72, 4.71, 8.45], [3.46, 7.1, 13.95], [8.46, 14.3, 1.48], [10.26, 8.58, 12.86], [2.93, 13.47, 1.69], [1.96, 13.21, 7.3], [10.78, 0.92, 7.47], [5.5, 6.63, 8.08], [0.04, 7.31, 3.99], [2.14, 1.09, 4.37], [3.58, 6.3, 4.87], [9.52, 10.06, 3.79], [3.64, 0.2, 10.28], [12.9, 0.94, 4.51], [13.13, 6.81, 11.43], [5.73, 12.11, 8.99], [11.58, 8.33, 1.64], [7.95, 9.84, 0.67], [4.31, 0.97, 13.63], [11.63, 11.82, 6.68], [13.44, 2.03, 1.12], [0.95, 9.9, 12.13], [6.85, 4.3, 5.84], [8.72, 3.33, 2.76], [13.75, 1.23, 11.6], [8.29, 12.57, 6.1], [7.37, 13.08, 12.5], [12.88, 7.05, 7.44], [2.72, 9.74, 2.67], [2.19, 4.03, 1.93], [7.62, 3.38, 13.58], [1.94, 5.97, 9.6], [3.68, 9.81, 6.65], [0.11, 7.17, 0.27], [10.08, 6.45, 4.85], [6.34, 7.86, 3.81], [13.21, 3.62, 8.9], [5.89, 5.03, 1.98], [4.99, 13.06, 4.93], [11.38, 13.33, 9.95], [0.41, 10.08, 6.13], [1.24, 3.96, 12.93], [10.65, 0.44, 12.95], [4.34, 11.16, 13.51], [8.83, 10.12, 9.08], [4.13, 9.44, 10.28], [6.85, 6.91, 12.34], [12.19, 10.02, 9.94], [13.46, 12.55, 14.3], [4.76, 3.86, 11.08]], "Te": [[3.44, 3.0, 7.4], [9.05, 8.32, 7.21], [0.8, 12.28, 11.39], [0.2, 4.04, 5.0], [11.79, 4.51, 14.04], [13.26, 11.04, 3.17], [6.25, 11.77, 3.07], [7.24, 1.2, 8.38]]}}, "density": {"method": "The volume that VASP's r²SCAN+rVV10 gave after the learned potential's quench.", "known_error": "It was about 4% under the measured density in 32 chalcogenide glasses and films.", "g_per_cm3": 5.02}, "thermal_conductivity": {"method": "Calculated by the harmonic theory of Allen and Feldman, in r²SCAN+rVV10 without spin, by our plane-wave PAW DFT code. That relaxed the cell's atoms again at its volume, to 0.003 eV/Å, and found its force constants by perturbation theory, at 300 eV and Γ. They were interpolated to 4×4×4 wavevectors. The long-ranged forces of the Born charges are left out in this cell, where the filled and empty levels at that k-point, which may be a defect's, lie within 0.5 eV, and the levels there are smeared by 0.05 eV. A mode's diffusivity sums its couplings to the others by the heat flux, and we gave that sum's delta function a Gaussian's standard deviation of 0.34 meV, which is four spacings of the lower half of the modes. The modes have Bose–Einstein statistics, and the structure is frozen at every temperature. Anharmonicity, the long free paths of sound waves, any electrons' heat and a film's interfaces are left out.", "known_error": "It usually reads low, and it failed its check on changes. For about 35 chalcogenide glasses and films at room temperature, it gave a median of about 0.75 of the measured value, and 0.6 to 1.15 for eight in ten. Most bulk selenides read about 0.7, as did Ge₂Sb₂Te₅, the best-measured film, while one laboratory's films and two Te-rich glasses mostly read high. It followed the changes among bulk Ge–Ga–Se glasses, but among like tellurides it did worse than assuming none. Other temperatures are unchecked, and many such glasses soften or crystallise below 600 K.", "at_300_k_w_per_m_k": 0.159, "along_x_y_and_z_at_300_k_w_per_m_k": [0.168, 0.154, 0.155], "by_temperature_w_per_m_k": {"100 K": 0.147, "150 K": 0.154, "200 K": 0.157, "250 K": 0.158, "300 K": 0.159, "400 K": 0.16, "500 K": 0.161, "600 K": 0.161}}, "run_times": ["r²SCAN+rVV10 relaxation, perturbation theory and Allen–Feldman sums in our DFT code (98 atoms): 1,040 s on 16 vCPUs (AMD EPYC)."]}